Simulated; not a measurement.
{"formula": "Cs3NaTh2Se6", "space_group": "C2/m", "property": "Bader charges", "method": {"name": "r²SCAN+rVV10, with Bader's analysis of the density", "program": "our DFT code", "known_error": "In our tests on over 100 crystals, our DFT code's and VASP's mean charges of an element differed by 0.01 e in the median, and by about 0.3 e at most, in perchlorates, where our DFT code's match a calculation with all the electrons."}, "notes": ["A Bader charge is not an oxidation state: in a salt it's usually smaller, and in an alloy it also counts how the atoms share the space.", "Our own script averages the atoms' charges, and gives any maximum of the density on a bond between two like atoms of a non-metal or metalloid to those atoms.", "The values leave out spin–orbit coupling.", "The remaining notes are on the crystal's structure and ground state.", "The gap in r²SCAN+rVV10 is typically 20 to 30% too narrow, by our tests."], "structure": {"cell": {"a": 7.583, "b": 13.135, "c": 8.669, "beta": 106.68}, "sites": [["Cs", "2a", 0, 0, 0], ["Cs", "4g", 0, 0.3442, 0], ["Na", "2d", 0, 0.5, 0.5], ["Th", "4h", 0, 0.1674, 0.5], ["Se", "4i", 0.2103, 0, 0.6875], ["Se", "8j", 0.2423, 0.3221, 0.6945]], "relaxed_in": "r²SCAN+rVV10", "starting_structure": "a calculated one from the Alexandria database"}, "values": {"mean_charges_e": {"Cs": 0.78, "Na": 0.87, "Th": 2.26, "Se": -1.29}, "mean_basin_volumes_Å3": {"Cs": 38.4, "Na": 10.4, "Th": 22.4, "Se": 40.5}}, "ground_state": {"method": "r²SCAN+rVV10", "program": "our DFT code", "energy_above_hull_meV_per_atom": 0, "magnetic_order": "none"}, "run_times": {"this_property": ["Our DFT code, r²SCAN+rVV10 single point with Bader charges (12 atoms, 100 k-points): 8 s on 16 vCPUs (AMD EPYC)."]}}